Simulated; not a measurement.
{"step": "Ru(acac)2(CO)2* → Ru(acac)2(CO)* + CO*", "covered_by": "O*, 10 in the cell, or 5.9 a nm²", "abbreviations": {"acac": "acetylacetonate, C5H7O2"}, "face": "Ru(10-15)", "about": "Part of a network of reactions for the thermal atomic layer deposition of Ru on itself. The slab was cut from the crystal at rev-vdW-DF2's lattice (a = 2.711, c = 4.276 Å), and is 7.2 Å thick, with its lowest 50% of atoms held. It has narrow (0001) terraces, between steps of both close-packed sorts. In rev-vdW-DF2's tests of this slab with Cl, CO and an adatom, a finer k-mesh than the energies' moved an energy of adsorption by up to 0.01 eV (0.6%), a wider cell (where the site was the same) by 0.01 eV (0.6%), and more held layers by 0.13 eV (7.0%), where the percentages are of those energies' mean size.", "method": "Plane-wave PAW DFT in our DFT code. rev-vdW-DF2 made the structures and vibrations, from starts that learned potentials proposed, and r²SCAN+rVV10, optB88-vdW and RPBE are single points on those structures. optB88-vdW is close kin to rev-vdW-DF2, so their agreement shows little. RPBE has no dispersion, so it binds large fragments too weakly, to the slab and to each other. A star marks what is adsorbed. Energies are electronic, with no zero-point energy unless they say so. PET-MAD ran with D3 dispersion. The slab is Ru100, with its lowest 50 atoms held, in a cell of 1.69 nm² by 27.5 Å, with a dipole correction. Its k-mesh is 2×2 shifted for structures and 2×2 shifted for energies, which are extrapolated from a Gaussian smearing of 0.2 eV. Each energy had a search for lower electronic states. rev-vdW-DF2's also tested for a magnet, and the other methods have spin only where it found one. In a bond or a structure the slab's atoms are marked (s) and the layer's (l), and z is from the slab's highest atom under the layer alone. Atoms count as bonded within 1.22 times the sum of their covalent radii plus 0.1 Å, and hollows of different stacking aren't told apart. Wavenumbers are with the slab held still, so by the reduced mass the stretch of a bond to one of its atoms is too low, by up to about half where that atom is much the lighter. The layer is held still too, so the stretch of a heavy atom's bond to one of its light atoms can be several times too low. The layer's copies are spectators, and whatever the equation names is added to them. Every structure has that same count, which stay whole on the slab but are arranged anew, and its energy is taken against the layer alone, as its own search arranged it, which needn't be the lowest way. What is added can squeeze the spectators into the rest of a small cell, which can cost more than on a wide face at this coverage. Only a metal atom that is added, bare or in a complex, may bond to spectators, and not if one of its ligands is their like. Any other bond to one counts as another species, and so as another step. Whether such a layer would form, or last at a process's temperature, isn't tested here. Each reactant and product is at its lowest found, in a cell of its own with the whole layer. But Ru(acac)2(CO)2* was sought by landing the free molecule, so a lower form may lie behind a barrier. A path may pass through such a form, and the values still count from the given one.", "the_layer_alone_in_rev-vdW-DF2": {"copies_by_their_bonds": {"O to 3 Ru": 8, "O to 2 Ru": 2}}, "search": "The learned potential PET-MAD began 18 scans and 40 guesses with the bonds half made, tried tops in 64 further arrangements of the spectators, and refined the lowest. DFT tried 3 of its lowest paths, and a lower one may exist. Moves between sites, of the spectators too, are taken to be faster than the step.", "known_errors": ["Against 15 barriers of small molecules on Ru, Rh, Ir and NiAl, derived from measurements (three are those of functionals that match molecular beams, one of them RPBE), the mean absolute error was 0.41 eV (46% of the mean size) in rev-vdW-DF2, 0.50 (55%) in r²SCAN+rVV10, 0.35 (39%) in optB88-vdW and 0.16 (18%) in RPBE. On average rev-vdW-DF2 put the 7 from the gas 0.56 eV (77%) too low, the 5 splittings on the surface 0.29 eV (31%) too low and the 3 recombinations 0.28 eV (22%) too high. In rev-vdW-DF2, 29 differences between them of over 0.2 eV (0.87 on average) were 58% off, and 86% had the right sign. So rev-vdW-DF2 missed our pass mark (0.2 eV and 25%, with differences under 50% off and 85% right in sign). RPBE met it. Trends between faces are barely tested. No measured case had a halogen, a precursor or a large ligand, or was on Mo or a silicide.", "In all 26 whole reactions that were checked against tabulated enthalpies (of metal halides, carbonyls and RuO₄), all four methods put the way from the gaseous precursor to the film too far uphill, by a mean 1.6 to 1.9 eV a molecule (47% to 57% of the mean size). Their spread doesn't show this error, and how it's shared among the steps is unknown.", "That check is of clean faces. Among spectators only two values were checked, water's binding among O on Ru and CO's barrier to burning among O on Rh (with 0.44 of a layer, against the measured 0.5), and the mean absolute error was 0.18 eV (20% of the mean size) in rev-vdW-DF2, 0.33 (37%) in r²SCAN+rVV10, 0.18 (21%) in optB88-vdW and 0.27 (30%) in RPBE. These are too few for a pass.", "A lower arrangement may exist. A fragment that is no step's reactant has seldom had such a start.", "Of 161 random states and tops on covered faces, a search twice as long from another seed found one lower by over 0.1 eV for 29 (18%), by 1.12 eV at most, and only a higher one for 25. It found one for 1 of the 2 that had none.", "In 14 random cases with no spin in the narrower cells, VASP's r²SCAN+rVV10 gave the saddles' heights over their two ends within 0.008 eV of this program's on average (1.0% of their mean size), and 0.04 eV at worst."], "outcome": "The top is a saddle that was converged on DFT's forces, with a negative curvature along its mode. DFT relaxations from its two sides gave the structures before and after it. Those could stop at 0.05 eV/Å, so either may be a shelf and no true minimum.", "top_above_the_reactants_eV": {"covered": {"rev-vdW-DF2": 0.26, "r²SCAN+rVV10": 0.06, "optB88-vdW": 0.23, "RPBE": 1.18, "range": "1.12 eV, 259% of their mean size (0.20 eV without RPBE)"}}, "top_above_the_free_molecule_eV": {"covered": {"rev-vdW-DF2": -1.86, "r²SCAN+rVV10": -2.47, "optB88-vdW": -2.09, "RPBE": 1.65, "range": "4.12 eV, 204% of their mean size (0.61 eV without RPBE)", "signs": "differ, but only by RPBE's"}}, "rates": {"about": "By transition-state theory, at kT/h over the highest in free energy of the top and the two sides, with no tunnelling, diffusion or count of equivalent paths. Where two fragments meet, a constant is per site, and is to be multiplied by both coverages. The adsorbate's atoms vibrate harmonically on a rigid slab, with imaginary modes and those under 50 cm⁻¹ raised to that, which understates the entropy of what is loosely bound. They leave out the layer's own vibrations and the entropy of its arrangements. The products apart have no energy here, so no rise to them is counted.", "°C": [200, 300, 400], "forward": {"rev-vdW-DF2_zero_point_change_to_the_top_eV": -0.02, "rev-vdW-DF2_prefactor_over_the_top_at_300_°C_per_s": "1.7e+12", "log10_rate_constant_per_s": {"rev-vdW-DF2": [9.6, 10.1, 10.4], "r²SCAN+rVV10": [11.8, 11.9, 12.0], "optB88-vdW": [10.0, 10.4, 10.7], "RPBE": [-0.2, 2.0, 3.5], "range": [12.0, 9.9, 8.5], "range_without_RPBE": [2.2, 1.8, 1.6]}}, "from_the_gas": {"about": "Of an ideal gas that is trapped at every collision, and then either leaves or takes this step, on 15 sites a nm². It assumes a free way to where the path begins, which may be a ready hole in the layer, so the real chance may be orders of magnitude lower.", "collisions_per_site_and_s_at_10_Pa": [4300.0, 3900.0, 3600.0], "log10_chance_per_collision_if_the_way_in_is_free": {"rev-vdW-DF2": [0.0, 0.0, 0.0], "r²SCAN+rVV10": [0.0, 0.0, 0.0], "optB88-vdW": [0.0, 0.0, 0.0], "RPBE": [-26.5, -23.3, -21.1], "range": [26.5, 23.3, 21.1], "range_without_RPBE": [0.0, 0.0, 0.0]}}}, "in_rev-vdW-DF2": {"apart": {"Ru(acac)2(CO)2*": "Ru to 1 Ru; O to 1 Ru (×3); C to 2 Ru; C to 1 Ru"}, "along_the_path": {"before": {"eV_against_the_top_on_the_structures_mesh": -0.07, "parting_Ru1–C30_Å": 2.29, "bonded": "Ru to 2 Ru; O to 1 Ru (×3); C to 1 Ru (×3)"}, "top": {"eV_against_the_top_on_the_structures_mesh": 0.0, "parting_Ru1–C30_Å": 3.05, "bonded": "Ru to 2 Ru; O to 1 Ru (×3); C to 1 Ru (×2); C to 2 Ru"}, "after": {"eV_against_the_top_on_the_structures_mesh": -0.05, "parting_Ru1–C30_Å": 3.4, "bonded": "Ru to 3 Ru; O to 1 Ru (×3); C to 1 Ru (×2); C to 4 Ru"}}, "at_the_top": {"bonds_to_the_slab_Å": {"Ru1–Ru(s)": [2.82, 3.14], "O7–Ru(s)": [2.24], "C20–Ru(s)": [2.29], "O21–Ru(s)": [2.04], "C22–Ru(s)": [2.24], "C30–Ru(s)": [1.86, 2.48], "O31–Ru(s)": [2.18]}, "own_bonds_Å": {"C2–C6": 1.49, "Ru1–O7": 2.04, "C6–O7": 1.3, "C6–C8": 1.4, "C8–C10": 1.41, "C10–C11": 1.51, "Ru1–O15": 2.03, "C10–O15": 1.28, "C16–C20": 1.5, "Ru1–O21": 2.1, "C20–O21": 1.36, "C20–C22": 1.43, "C22–C24": 1.45, "C24–C25": 1.5, "Ru1–O29": 2.06, "C24–O29": 1.27, "C30–O31": 1.21, "Ru1–C32": 1.85, "C32–O33": 1.16}, "bader_charge_e": -0.53, "bader_charges_e": {"Ru1": 1.15, "C2": 0.01, "C6": 0.69, "O7": -1.08, "C8": -0.03, "C10": 0.74, "C11": 0.03, "O15": -1.05, "C16": 0.04, "C20": 0.48, "O21": -1.04, "C22": -0.13, "C24": 0.79, "C25": 0.01, "O29": -1.08, "C30": 0.66, "O31": -1.12, "C32": 0.95, "O33": -1.09}, "work_function_eV": {"the_layer_alone": 5.87, "with_it": 4.52}, "wavenumbers_cm-1": "43i 36 45 56 64 76 83 88 90 100 101 116 138 153 154 179 180 198 209 220 231 233 257 265 268 285 303 308 360 369 381 393 420 436 443 455 485 513 531 542 561 588 594 629 640 661 687 783 807 860 899 922 945 964 984 992 998 1000 1010 1013 1015 1133 1192 1209 1262 1271 1335 1339 1348 1353 1367 1389 1404 1407 1408 1417 1420 1421 1431 1441 1484 1506 1521 1640 1972 2922 2926 2931 2957 2989 2992 3007 3014 3029 3041 3050 3053 3060 3114", "to_the_nearest_spectators_Å": ["H3–O(l) 2.26", "H17–O(l) 2.42", "H18–O(l) 2.48"], "structure_Å": "Ru1 0.00 0.00 2.15; C2 -4.21 0.82 2.68; H3 -4.66 0.07 2.00; H4 -4.23 1.78 2.15; H5 -4.84 0.89 3.58; C6 -2.82 0.41 3.02; O7 -1.92 0.68 2.12; C8 -2.53 -0.23 4.23; H9 -3.37 -0.35 4.91; C10 -1.30 -0.74 4.67; C11 -1.21 -1.39 6.03; H12 -0.91 -2.44 5.90; H13 -0.43 -0.90 6.62; H14 -2.16 -1.35 6.56; O15 -0.18 -0.73 4.04; C16 -1.20 -4.12 2.35; H17 -0.77 -5.13 2.29; H18 -2.14 -4.10 1.80; H19 -1.42 -3.89 3.41; C20 -0.25 -3.08 1.83; O21 -0.84 -1.86 1.67; C22 1.17 -3.20 2.00; H23 1.52 -4.16 2.37; C24 2.12 -2.12 2.17; C25 3.54 -2.50 2.48; H26 3.84 -3.44 1.99; H27 4.23 -1.70 2.18; H28 3.64 -2.64 3.57; O29 1.86 -0.88 2.18; C30 1.97 1.59 0.46; O31 2.68 1.96 1.37; C32 0.48 1.67 2.81; O33 0.64 2.68 3.35; Ru(s) -1.89 1.15 -0.07; Ru(s) -0.58 -1.31 -0.28; Ru(s) 0.74 -3.58 -0.17; Ru(s) 0.78 0.96 -0.82; Ru(s) 4.10 2.76 -0.08; O(l) -5.95 -1.09 0.55; O(l) 0.18 -5.65 0.13; O(l) -3.36 -5.85 0.54"}}, "notes": ["On the clean face's lowest proposed path DFT found no saddle, as it only falls towards the products, so there is no top to compare.", "In RPBE the reactant lies above the free molecule at this structure, so barriers and rates from that state mean little there."], "doubts": ["The barrier to getting through the layer from the gas has no estimate here, and may be what limits this step.", "Some of these results are doubtful; see the notes after them."], "notes_on_the_results": {"doubts": ["In rev-vdW-DF2 1 of 5 starts of Ru(acac)2(CO)2* on the clean face didn't stay as they were. The lowest of those became Ru(acac)2(CO)* + CO*, 0.40 eV below the given state, which may be short-lived."]}, "run_times": ["a search for a fragment's layers with the learned potential PET-MAD (140 atoms): 4,876 s on 16 vCPUs (AMD EPYC).", "anneals by molecular dynamics, and relaxations with a learned potential, and not DFT (110 atoms): 48 s on one shared H100.", "relaxations with a learned potential, and not DFT (110 atoms): 1 s on one shared H100.", "rev-vdW-DF2 relaxation of a slab in our DFT code, 5 runs (110 atoms): 116 to 281 s each on 16 vCPUs (AMD EPYC).", "rev-vdW-DF2 single point on a slab in our DFT code, with a search for lower electronic states, 4 runs (110 to 143 atoms): 84 to 1,391 s each on 16 vCPUs (AMD EPYC, Intel Xeon).", "a search for a fragment's poses with the learned potential PET-MAD (133 atoms): 3,093 s on 16 vCPUs (AMD EPYC).", "a search for a step's saddles with the learned potential PET-MAD, 2 runs (133 to 143 atoms): 2,137 to 5,880 s each on 16 vCPUs (AMD EPYC, Intel Xeon).", "a search for a fragment's poses among spectators with the learned potential PET-MAD (143 atoms): 1,763 s on 16 vCPUs (AMD EPYC).", "rev-vdW-DF2 search for a saddle and its ends in our DFT code, with the learned potential PET-MAD choosing the steps (143 atoms): 5,451 s on 16 vCPUs (AMD EPYC).", "r²SCAN+rVV10 single point on a slab in our DFT code, with a search for lower electronic states, 2 runs (110 to 143 atoms): 303 to 416 s each on 16 vCPUs (AMD EPYC).", "optB88-vdW single point on a slab in our DFT code, with a search for lower electronic states, 2 runs (110 to 143 atoms): 210 to 317 s each on 16 vCPUs (Intel Xeon).", "RPBE single point on a slab in our DFT code, with a search for lower electronic states, 2 runs (110 to 143 atoms): 72 to 164 s each on 16 vCPUs (AMD EPYC, Intel Xeon).", "rev-vdW-DF2 force constants of an adsorbate by finite differences in our DFT code, 6 runs (143 atoms): 1,388 to 4,062 s each on 16 vCPUs (AMD EPYC, Intel Xeon)."]}